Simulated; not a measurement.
{"material": "amorphous SiO₂/largely crystalline HfO₂ with an oxide layer of 50% Al and 50% Ga", "family": "dipole layers between amorphous silica and largely crystalline hafnia", "design": {"dopant": "Ga", "codopant": "Al", "share": 50}, "added_cations_1e14_per_cm2": {"Al": 3.63, "Ga": 3.63}, "method": "Learned potentials made this structure. NEP89 quenched the two films, and PET-MAD relaxed them, and then, with every mass set to 25 u, melted the middle of the stack at 5000 K, held it at 3200 K for 4.5 ps, cooled it to 1400 K in 9 ps and then to 100 K, and relaxed it. r²SCAN at 500 eV (PAW, Γ point, dipole correction) then relaxed it for up to 12 steps, towards 0.12 eV/Å. Atoms tagged 0 stayed where the potentials put them, and those tagged 2 moved as one body. The undoped stacks' and crystalline oxides' values were calculated beforehand in the DFT code, with the same PAW files. A threshold shift is the vacuum step of a blank, which is the same stack with a layer of HfO₂, less this stack's.", "check_against_measurements": "This method missed its check: for six elements, differences between mean shifts were 0.32 V off, where 0.25 was allowed and predicting no change gives 0.44. That supports a large change's direction, and not its size. The other quantities are unchecked. Measured with Al alone, in other stacks: +40 mV for each 10¹⁴/cm² (Suarez-Segovia et al., IEEE Electron Device Letters), and +0.12 V for 0.56 nm of its oxide (Zheng et al., IEEE Transactions on Electron Devices, 2022). No measured shift was compared for Ga.", "limits": "There is no silicon channel, gate metal or fixed charge, and the layer was put at the interface by hand. The potentials have no explicit long-range electrostatics. PET-MAD's energies favour large dipoles more than r²SCAN's do, so it probably exaggerates differences between layers. The slab's free faces can set its gap. The melt's height is fixed by an assumed volume for each oxide, which the added thickness mostly repeats.", "note": "This is one small glass. Its step scatters from glass to glass by 0.6 to 1.2 V, depending on the layer, so only the mean of many is a prediction. A state's shares are as the DFT code divides it among the atoms, and another division would give other shares.", "zero_of_the_shifts": "The blank only adds HfO₂ to HfO₂, which should shift nothing, yet its vacuum step lies 0.26 ± 0.05 V from that of the stack with no layer, for an unknown cause. So the zero of these shifts is unsure by about that much, and those from the blank were mostly more negative than the measured ones.", "threshold_shift_of_all_cells_V": {"mean": 0.173, "standard_error": 0.076, "cells": 128, "mean_from_the_stack_with_no_layer": 0.437}, "r2SCAN": {"vacuum_step_hafnia_less_silica_eV": -0.539, "slab_gap_eV": 3.412, "highest_filled_state_shares": {"O": 0.96, "Si": 0.0, "Hf": 0.04, "Al": 0.0, "Ga": 0.0}, "lowest_empty_state_shares": {"O": 0.54, "Si": 0.02, "Hf": 0.26, "Al": 0.03, "Ga": 0.15}, "threshold_shift_V": -0.843, "largest_force_left_eV_per_angstrom": 0.102, "dopants": {"Al": {"effective_coordination_number": 4.19, "oxygen_bond_angstrom": 1.795, "share_of_its_oxygens_on_Si": 0.2, "share_of_its_oxygens_on_Hf": 0.73}, "Ga": {"effective_coordination_number": 4.31, "oxygen_bond_angstrom": 1.878, "share_of_its_oxygens_on_Si": 0.2, "share_of_its_oxygens_on_Hf": 0.73}}, "Si_O_Si_bridges": 45, "oxygens_on_one_Si": 6, "O_O_bonds": 0}, "structure_from_the_learned_potentials": {"cell_angstrom": [10.5, 10.5, 29.0], "elements": "O O O O O O O O Si O Si O O O Si O Si O O Si O Si O O Si Si Si O O O Si O O O Si O Si O O O Si O O O O O O O O Si Si Si Si O Si O O O O Si O O Si O Si O Si O O O Si Si Hf O O Hf Hf O O O O Hf O O O O O Hf O Hf O O O O Hf O O Hf O Hf O Hf O O O O O O Hf O O O O Hf Hf Hf O Hf O O Hf O O O Hf O Hf O O O Hf Hf O O Hf O Hf O O O Hf O Hf O O Al O O Ga Ga Ga Al O O Al O O O O Al Ga O O O", "tags": "00101010110110110010100000011110010101010110100010100010111100111010101121212222121221211112112121121212221122221211212211212212212211211112121111111111111111111111", "positions_angstrom": [[5.346, 7.885, 5.716], [6.791, 5.822, 6.116], [6.758, 0.738, 10.583], [0.037, 2.566, 6.932], [5.523, 6.059, 12.196], [3.437, 4.273, 8.351], [9.937, 3.873, 11.824], [1.665, 0.792, 5.964], [3.521, 9.102, 11.378], [7.63, 2.659, 12.306], [1.586, 2.216, 6.726], [7.682, 4.633, 10.484], [10.223, 7.557, 11.147], [2.336, 8.826, 7.462], [8.059, 0.406, 9.669], [1.612, 3.39, 10.085], [7.77, 0.373, 6.564], [4.191, 5.452, 6.092], [10.209, 4.851, 14.967], [1.474, 7.513, 7.938], [5.172, 1.9, 12.379], [8.383, 5.905, 6.386], [7.542, 0.557, 8.16], [5.347, 9.317, 7.912], [9.937, 8.491, 6.176], [5.214, 8.133, 9.027], [2.143, 9.734, 6.101], [2.775, 2.777, 12.507], [4.784, 8.65, 12.288], [3.905, 8.674, 9.86], [9.737, 9.046, 10.863], [5.153, 6.782, 8.111], [8.458, 3.424, 8.251], [0.53, 10.088, 10.66], [2.932, 2.97, 9.166], [3.261, 0.194, 11.627], [5.375, 6.476, 6.514], [7.222, 8.082, 12.837], [8.534, 5.994, 8.011], [2.255, 8.164, 11.85], [9.028, 3.075, 6.753], [6.892, 0.229, 13.118], [10.101, 4.995, 9.58], [8.937, 9.77, 6.265], [1.384, 5.602, 11.515], [9.098, 7.178, 5.639], [3.725, 9.862, 5.66], [1.899, 6.135, 7.159], [8.622, 9.354, 9.726], [8.52, 4.809, 9.121], [5.957, 7.582, 11.881], [2.922, 4.879, 6.92], [5.168, 9.394, 6.284], [10.449, 7.977, 7.63], [7.284, 9.385, 13.838], [0.84, 8.941, 5.397], [6.253, 7.794, 10.263], [9.232, 1.366, 10.374], [9.215, 9.91, 12.164], [10.16, 0.678, 11.576], [6.382, 10.398, 5.85], [2.355, 1.893, 8.112], [1.306, 7.141, 11.027], [3.974, 2.29, 10.159], [6.652, 1.387, 12.062], [8.192, 1.866, 6.056], [3.724, 1.768, 11.685], [2.261, 3.598, 6.128], [1.703, 7.21, 9.48], [8.988, 4.465, 5.901], [0.552, 4.41, 10.742], [8.327, 4.062, 11.892], [3.97, 2.392, 23.178], [1.508, 9.299, 17.831], [2.682, 4.145, 23.548], [5.653, 5.83, 19.141], [1.305, 4.144, 22.078], [0.183, 9.394, 21.782], [7.963, 5.887, 21.588], [7.957, 9.389, 21.587], [2.629, 4.954, 15.317], [3.967, 9.392, 23.179], [9.585, 1.646, 15.583], [5.436, 5.893, 21.78], [5.121, 7.642, 23.599], [6.464, 9.916, 17.449], [2.709, 9.392, 21.596], [5.919, 2.927, 16.099], [6.454, 4.149, 19.892], [0.948, 5.852, 16.03], [3.756, 6.135, 18.766], [7.927, 7.641, 23.54], [6.581, 0.762, 19.94], [7.285, 2.473, 17.501], [1.304, 7.645, 22.08], [5.794, 6.968, 17.372], [2.676, 0.642, 23.55], [6.03, 9.446, 19.308], [5.136, 4.359, 17.411], [3.973, 5.892, 23.176], [1.203, 10.43, 15.334], [6.556, 4.144, 22.073], [1.556, 2.17, 17.899], [10.368, 7.645, 23.603], [5.123, 4.143, 23.601], [2.679, 7.645, 23.552], [4.14, 9.306, 19.073], [2.671, 7.205, 16.702], [9.216, 9.392, 23.171], [2.713, 5.896, 21.595], [0.185, 2.394, 21.782], [5.432, 9.394, 21.783], [1.904, 2.285, 15.08], [9.218, 2.393, 23.172], [8.337, 0.756, 16.714], [2.479, 1.07, 16.597], [5.119, 0.644, 23.603], [0.346, 2.396, 19.394], [7.926, 0.645, 23.536], [10.366, 0.643, 23.6], [2.815, 7.937, 18.75], [4.777, 3.785, 14.473], [7.929, 4.146, 23.549], [0.322, 5.751, 17.826], [6.549, 0.644, 22.071], [7.959, 2.401, 21.588], [10.384, 9.272, 19.167], [0.188, 5.895, 21.787], [10.37, 4.142, 23.602], [0.794, 0.508, 19.996], [1.302, 0.644, 22.078], [9.217, 5.891, 23.174], [7.055, 4.373, 15.244], [9.163, 1.251, 18.69], [6.552, 7.644, 22.07], [6.629, 1.09, 15.526], [4.18, 5.78, 16.44], [9.326, 7.589, 19.454], [6.378, 7.543, 19.918], [2.711, 2.39, 21.596], [10.074, 5.705, 19.65], [5.433, 2.394, 21.782], [7.623, 2.512, 19.453], [9.339, 9.426, 17.322], [5.331, 6.431, 14.938], [6.453, 7.468, 15.832], [9.162, 3.865, 19.373], [8.576, 9.584, 14.815], [2.98, 3.457, 14.159], [5.933, 5.1, 13.698], [8.528, 5.301, 14.809], [0.434, 1.34, 14.531], [3.627, 9.759, 16.119], [4.394, 1.587, 16.524], [5.346, 10.399, 16.092], [0.252, 1.446, 12.813], [1.252, 7.715, 19.916], [6.116, 9.024, 15.017], [7.901, 5.154, 13.036], [9.341, 8.419, 15.859], [1.934, 8.857, 15.979], [0.428, 7.746, 15.472], [1.053, 4.226, 20.014], [8.184, 7.03, 15.645]]}, "structure_after_r2SCAN": {"cell_angstrom": [10.5, 10.5, 29.0], "elements": "O O O O O O O O Si O Si O O O Si O Si O O Si O Si O O Si Si Si O O O Si O O O Si O Si O O O Si O O O O O O O O Si Si Si Si O Si O O O O Si O O Si O Si O Si O O O Si Si Hf O O Hf Hf O O O O Hf O O O O O Hf O Hf O O O O Hf O O Hf O Hf O Hf O O O O O O Hf O O O O Hf Hf Hf O Hf O O Hf O O O Hf O Hf O O O Hf Hf O O Hf O Hf O O O Hf O Hf O O Al O O Ga Ga Ga Al O O Al O O O O Al Ga O O O", "tags": "00101010110110110010100000011110010101010110100010100010111100111010101121212222121221211112112121121212221122221211212211212212212211211112121111111111111111111111", "positions_angstrom": [[5.346, 7.885, 5.716], [6.791, 5.822, 6.116], [6.746, 0.664, 10.571], [0.037, 2.566, 6.932], [5.556, 6.037, 12.205], [3.437, 4.273, 8.351], [9.916, 3.773, 11.774], [1.665, 0.792, 5.964], [3.504, 9.05, 11.369], [7.549, 2.65, 12.253], [1.586, 2.216, 6.726], [7.674, 4.632, 10.47], [10.206, 7.473, 11.105], [2.336, 8.826, 7.462], [8.049, 0.347, 9.664], [1.607, 3.358, 10.077], [7.77, 0.373, 6.564], [4.191, 5.452, 6.092], [10.358, 4.815, 14.822], [1.474, 7.513, 7.938], [5.146, 1.703, 12.387], [8.383, 5.905, 6.386], [7.542, 0.557, 8.16], [5.347, 9.317, 7.912], [9.937, 8.491, 6.176], [5.214, 8.133, 9.027], [2.143, 9.734, 6.101], [2.828, 2.75, 12.473], [4.776, 8.616, 12.281], [3.892, 8.638, 9.849], [9.727, 8.959, 10.8], [5.153, 6.782, 8.111], [8.458, 3.424, 8.251], [0.519, 9.992, 10.556], [2.932, 2.97, 9.166], [3.195, 0.137, 11.584], [5.375, 6.476, 6.514], [7.27, 8.053, 12.766], [8.534, 5.994, 8.011], [2.248, 8.098, 11.845], [9.028, 3.075, 6.753], [7.03, 0.188, 13.106], [10.102, 4.974, 9.573], [8.937, 9.77, 6.265], [1.37, 5.548, 11.507], [9.098, 7.178, 5.639], [3.725, 9.862, 5.66], [1.899, 6.135, 7.159], [8.583, 9.284, 9.698], [8.52, 4.809, 9.121], [5.968, 7.56, 11.872], [2.922, 4.879, 6.92], [5.168, 9.394, 6.284], [10.449, 7.977, 7.63], [7.4, 9.318, 13.801], [0.84, 8.941, 5.397], [6.248, 7.791, 10.255], [9.227, 1.289, 10.38], [9.27, 9.809, 12.131], [10.202, 0.574, 11.531], [6.382, 10.398, 5.85], [2.355, 1.893, 8.112], [1.297, 7.083, 11.014], [3.978, 2.26, 10.141], [6.654, 1.309, 12.053], [8.192, 1.866, 6.056], [3.717, 1.692, 11.651], [2.261, 3.598, 6.128], [1.701, 7.178, 9.472], [8.988, 4.465, 5.901], [0.538, 4.361, 10.734], [8.314, 4.017, 11.856], [4.219, 2.182, 23.114], [1.651, 9.142, 17.78], [2.93, 3.935, 23.484], [5.812, 5.644, 19.136], [1.553, 3.934, 22.014], [0.431, 9.184, 21.718], [8.211, 5.677, 21.524], [8.205, 9.179, 21.523], [2.785, 4.808, 15.34], [4.216, 9.182, 23.115], [9.755, 1.506, 15.54], [5.684, 5.683, 21.716], [5.37, 7.432, 23.535], [6.622, 9.759, 17.39], [2.957, 9.182, 21.532], [6.111, 2.813, 16.067], [6.677, 3.969, 19.831], [1.094, 5.734, 15.958], [3.924, 6.008, 18.684], [8.175, 7.431, 23.476], [6.818, 0.553, 19.881], [7.482, 2.342, 17.453], [1.552, 7.435, 22.016], [5.991, 6.807, 17.368], [2.924, 0.432, 23.486], [6.219, 9.256, 19.25], [5.313, 4.208, 17.401], [4.221, 5.682, 23.112], [1.381, 10.299, 15.242], [6.804, 3.933, 22.009], [1.767, 2.002, 17.86], [10.616, 7.435, 23.539], [5.372, 3.932, 23.537], [2.927, 7.435, 23.487], [4.335, 9.17, 19.014], [2.836, 7.094, 16.651], [9.464, 9.182, 23.107], [2.961, 5.686, 21.531], [0.434, 2.184, 21.718], [5.68, 9.184, 21.719], [2.045, 2.165, 15.012], [9.466, 2.183, 23.108], [8.509, 0.613, 16.675], [2.654, 0.952, 16.512], [5.367, 0.433, 23.539], [0.561, 2.201, 19.356], [8.174, 0.435, 23.472], [10.614, 0.433, 23.536], [2.99, 7.823, 18.683], [4.931, 3.678, 14.426], [8.177, 3.935, 23.485], [0.472, 5.54, 17.737], [6.797, 0.434, 22.007], [8.208, 2.191, 21.524], [10.549, 9.094, 19.124], [0.436, 5.685, 21.723], [10.618, 3.931, 23.538], [1.0, 0.308, 19.941], [1.551, 0.434, 22.014], [9.466, 5.681, 23.11], [7.202, 4.283, 15.215], [9.37, 1.073, 18.634], [6.8, 7.434, 22.006], [6.8, 0.973, 15.497], [4.334, 5.645, 16.469], [9.537, 7.383, 19.38], [6.567, 7.354, 19.871], [2.959, 2.18, 21.532], [10.299, 5.505, 19.602], [5.681, 2.184, 21.718], [7.838, 2.327, 19.4], [9.485, 9.273, 17.275], [5.45, 6.349, 14.95], [6.582, 7.39, 15.83], [9.389, 3.669, 19.343], [8.716, 9.469, 14.758], [3.128, 3.367, 14.135], [6.02, 5.057, 13.688], [8.655, 5.224, 14.756], [0.585, 1.205, 14.468], [3.784, 9.644, 16.082], [4.559, 1.483, 16.45], [5.495, 10.302, 16.057], [0.352, 1.326, 12.747], [1.456, 7.524, 19.854], [6.245, 8.934, 14.971], [7.959, 5.124, 13.001], [9.487, 8.301, 15.8], [2.089, 8.736, 15.928], [0.575, 7.636, 15.426], [1.287, 4.033, 19.946], [8.307, 6.941, 15.582]]}, "run_times": ["melt and quench of 2 cells with the learned potential PET-MAD, 64 runs (164 atoms): 2,013 to 5,082 s each on 4 vCPUs (AMD EPYC, Intel Xeon).", "r²SCAN relaxation, 128 runs (164 atoms): 107 to 628 s each on 16 vCPUs (AMD EPYC, Intel Xeon).", "HSE06 single point, 4 runs (164 atoms): 346 to 918 s each on 16 vCPUs (AMD EPYC, Intel Xeon)."]}